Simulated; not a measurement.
{"formula": "V4Rh5Sb5", "space_group": "I-4", "property": "electric field gradients and quadrupole couplings", "method": {"name": "r²SCAN", "program": "dft", "known_error": "In our tests on 74 crystals, 83 quadrupole couplings of various elements lay typically 10% from the measured ones, and within 25% four times in five, though small ones can be far off."}, "notes": ["The gradients are for atoms at rest. Vzz is the tensor's principal value of largest size. A coupling is the size of eQVzz/h, for the isotope's tabulated quadrupole moment Q (Stone, IAEA, INDC(NDS)-0833, 2021). A site's number counts its element's sites in the structure's order.", "Spin–orbit coupling is left out, which can move the gradients at and beside Sb. In our tests it moved some heavy elements' by next to nothing, and Bi's in Bi₂Se₃ by over half."], "caution": "The crystal's structure or ground state is in some doubt; see the notes after the results.", "values": {"sites": {"V": {"Vzz_1e21_V_per_m2": 0.78, "asymmetry": 0.52, "isotope": "51V", "quadrupole_coupling_size_MHz": 0.979, "highest_NQR_line_MHz": 0.204}, "Rh1": {"Vzz_1e21_V_per_m2": -0.77, "asymmetry": 0.0}, "Rh2": {"Vzz_1e21_V_per_m2": -2.92, "asymmetry": 0.51}, "Sb1": {"Vzz_1e21_V_per_m2": 5.59, "asymmetry": 0.0, "Vzz_axis": "along c", "isotope": "121Sb", "quadrupole_coupling_size_MHz": 73.4, "highest_NQR_line_MHz": 22.0}, "Sb2": {"Vzz_1e21_V_per_m2": -6.63, "asymmetry": 0.4, "Vzz_axis": "at 86° to its shortest bond (to Rh)", "isotope": "121Sb", "quadrupole_coupling_size_MHz": 87.0, "highest_NQR_line_MHz": 25.3}}}, "structure": {"cell": {"a": 9.46, "c": 6.021}, "sites": [["V", "8g", 0.0984, 0.2001, 0.2566], ["Rh", "2a", 0, 0, 0], ["Rh", "8g", 0.1078, 0.7155, 0.4729], ["Sb", "2c", 0, 0.5, 0.25], ["Sb", "8g", 0.0868, 0.2163, 0.7618]], "relaxed_in": "r²SCAN", "starting_structure": "a calculated one from the Open Quantum Materials Database"}, "ground_state": {"method": "r²SCAN", "program": "dft", "energy_above_hull_meV_per_atom": 0, "magnetic_order": "none"}, "notes_on_the_results": {"notes": ["By Löwdin's projections, Sb1's p orbital along the axis of Vzz holds 1.17 electrons, and the two across it 1.22 each on average; Sb2's p orbital along the axis of Vzz holds 1.24 electrons, and the two across it 1.17 each on average. These counts move charge from anions to cations, so they compare only between sites with like neighbours, and to about 0.03 electron. In our tests an imbalance of under 0.2 electron followed the gradient poorly.", "The remaining notes are on the crystal's structure and ground state.", "Without spin–orbit coupling, a narrow gap in r²SCAN of a compound of Sb, Te, Hg or Tl can be too wide as well as too narrow."]}, "run_times": {"this_property": ["r²SCAN single point with electric field gradients (14 atoms, 160 k-points): 49 s on 4 vCPUs (Intel Xeon).", "r²SCAN single point (14 atoms, 160 k-points): 58 s on 4 vCPUs (Intel Xeon).", "Together these used 7.1 vCPU-minutes."]}}